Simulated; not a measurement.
{"formula": "MgWO4", "space_group": "P2/c", "property": "the optical frequencies, with the atoms that move in each", "method": {"name": "lattice dynamics at Γ, starting from the crystal as relaxed in PBE0", "program": "our DFT code", "run_in": "PBE0", "as_run": ["Our DFT code calculated the vibrations at Γ by perturbation theory in PBE0, for the relaxed crystal. The force constants come from a coarser k-mesh than usual, and are corrected by the change that r²SCAN shows between the two."], "in_general": "The harmonic frequencies at the zone centre of the primitive cell are calculated in the ground state's own method and magnetic order, for a metal or an insulator. They leave out the longitudinal shift, anharmonicity and the rest of the zone, so they can't show that a crystal is stable. Against 15 or more crystals' measurements, r²SCAN's and HSE06's highest frequency was typically 2 or 3% off, more if soft. Our DFT code gives the force constants, or VASP the forces on displaced atoms, from which our own scripts take them. The scripts impose the crystal's symmetry and the acoustic sum rule, and find the modes."}, "notes": ["Our DFT code calculated the vibrations at Γ by perturbation theory in PBE0, for the relaxed crystal. The force constants come from a coarser k-mesh than usual, and are corrected by the change that r²SCAN shows between the two."], "structure": {"cell": {"a": 4.691, "b": 5.685, "c": 4.918, "beta": 90.67}, "sites": [["Mg", "2e", 0, 0.1728, 0.25], ["W", "2f", 0.5, 0.6818, 0.25], ["O", "4g", 0.2438, 0.1245, 0.6008], ["O", "4g", 0.2856, 0.3928, 0.0627]], "relaxed_in": "PBE0", "starting_structure": "a measured one from the Crystallography Open Database"}, "values": {"lowest_optical_vibration_at_Γ_in_cm⁻¹": 97, "highest_vibration_at_Γ_without_the_longitudinal_shift_in_cm⁻¹": 942}, "notes_on_the_results": {"notes": ["Optical vibrations at Γ in cm⁻¹, each with the element that has the largest share of its kinetic energy: 97 (90% W), 156 (79% W), 187 (50% W), 194 (71% O), 219 (58% O), 250 (77% O), 258 (87% Mg), 267 (83% Mg), 277 (72% Mg), 279 (71% O), 298 (58% Mg), 300 (86% O), 318 (91% O), 342 (96% O), 345 (67% Mg), 351 (87% O), 357 (97% O), 359 (61% Mg), 388 (75% O), 431 (97% O), 447 (99% O), 468 (95% O), 512 (96% O), 521 (98% O), 558 (99% O), 573 (89% O), 682 (97% O), 687 (95% O), 724 (97% O), 794 (89% O), 819 (91% O), 897 (99% O), 942 (96% O). In a polar crystal these are the transverse frequencies.", "Each element's frequency in cm⁻¹, if one of its atoms moved in every primitive cell, all in step, with the other atoms held, as a root mean square over sites and directions: Mg 295, W 263 and O 534. The root mean square of all the frequencies at Γ, with the three acoustic ones as zero, is 465 cm⁻¹."]}, "run_times": {"this_calculation": ["Our DFT code, PBE0 DFPT Γ-point phonons with their ground state (12 atoms, 36 k-points): 18 min on 16 vCPUs (Intel Xeon).", "Our DFT code, r²SCAN DFPT Γ-point phonons with their ground state, 2 runs (12 atoms): 41 s (36 k-points) and 2.3 min (72 k-points) on 16 vCPUs (Intel Xeon).", "Together these used 5.5 vCPU-hours."]}}